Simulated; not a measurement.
{"formula": "Ca3Rh4Sn4", "space_group": "I-43m", "property": "plasma frequency and Fermi velocity", "method": {"name": "r²SCAN", "program": "The DFT code and BoltzTraP2 26.3.1", "known_error": "In our tests on 28 metals, its plasma frequencies missed the measured ones by 13% in the median and were mostly too high, most of all in the magnets Fe and FeSn, at 1.7 and 2.6 times the measured."}, "notes": ["BoltzTraP2 interpolated the bands from 95 irreducible k-points. The sums over the Fermi surface are at 300 K, without spin–orbit coupling. The plasma frequency is Drude's, unscreened. All electrons are taken to have one mean free path λ, which isn't calculated. Correlations that make electrons heavier are left out."], "structure": {"cell": {"a": 7.984}, "sites": [["Ca", "6b", 0, 0.5, 0.5], ["Rh", "8c", 0.1277, 0.1277, 0.1277], ["Sn", "8c", 0.3095, 0.3095, 0.3095]], "relaxed_in": "r²SCAN", "starting_structure": "a calculated one, made by putting other elements into a structure from the Materials Project or the Crystallography Open Database and relaxing it with the learned potential PET-OMat"}, "values": {"plasma_frequency_eV": 2.59, "rms_fermi_velocity_1e5_m_per_s": 3.89, "resistivity_times_mean_free_path_1e-16_ohm_m2": 29.8}, "ground_state": {"method": "r²SCAN", "program": "dft", "energy_above_hull_meV_per_atom": 19, "magnetic_order": "none"}, "notes_on_the_results": {"notes": ["On their own k-mesh, these sums have 0.39 states per eV and atom at the Fermi level."]}, "run_times": {"this_property": ["r²SCAN single point with band energies, 2 runs (11 atoms, 6×6×6 k-mesh): 19 s (bands at 20 k-points) and 27 s (bands at 47 k-points) on 4 vCPUs (AMD EPYC).", "r²SCAN single point with band energies, 3 runs (11 atoms, 6×6×6 k-mesh): from 17 s (bands at 95 k-points) to 44 s (bands at 320 k-points) on 16 vCPUs (AMD EPYC), summing to 1.7 min.", "BoltzTraP2, band interpolation and Boltzmann transport, 3 runs (11 atoms, 3 bands): from 3 s (20 irreducible k-points) to 3 s (95 irreducible k-points) on 4 vCPUs (AMD EPYC), summing to 9 s.", "Together these used 31 vCPU-minutes."]}}